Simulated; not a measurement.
{"formula": "MgO", "space_group": "Fm-3m", "property": "the band gap in LAK, TASK, mTASK or HLE17, semilocal stand-ins for a hybrid", "method": {"name": "a meta-GGA made for gaps, starting from the crystal as relaxed in r²SCAN", "program": "VASP 6.6.1", "settings": {"functional": "mTASK"}, "run_in": "mTASK", "in_general": "Each meta-GGA is self-consistent on the ground state's structure and magnetic order, without spin–orbit coupling. In our tests against measured gaps, mean errors for s–p semiconductors and wide-gap insulators were: TASK +0.1 and −0.5 eV, mTASK +0.4 and +0.5, LAK −0.2 and −2.4, HLE17 −0.3 and −1.7, and r²SCAN −0.6 and −2.5. All were low for oxides with empty d shells, and TASK averaged −0.7 in oxides and fluorides. VASP gives the levels, and our own scripts find the band edges. Any check in GPAW calls Libxc through a wrapper of our own for LAK and HLE17, and makes some of its PAW files afresh."}, "structure": {"cell": {"a": 4.204}, "sites": [["Mg", "4a", 0, 0, 0], ["O", "4b", 0.5, 0.5, 0.5]], "relaxed_in": "r²SCAN", "starting_structure": "a measured one from the Crystallography Open Database"}, "values": {"band_gap_in_mTASK_in_eV": 7.79, "excess_of_the_least_direct_gap_over_the_band_gap_in_mTASK_in_eV": 0}, "notes_on_the_results": {"notes": ["Band gap in mTASK, by VASP, on the structure that r²SCAN gave: 7.79 eV, direct, at Γ.", "Band gap in r²SCAN itself, by our DFT code in the ground state: 5.68 eV, direct, at Γ."]}, "run_times": {"this_calculation": ["VASP, mTASK ground state and band-edge search (2 atoms, 8×8×8 k-mesh): 26 s on 16 vCPUs (AMD EPYC)."]}}